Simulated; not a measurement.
{"formula": "NaZn13", "space_group": "Fm-3c", "property": "Bader charges", "method": {"name": "r²SCAN, with Bader's analysis of the density", "program": "our DFT code", "known_error": "In our tests on over 100 crystals, our DFT code's and VASP's mean charges of an element differed by 0.01 e in the median, and by about 0.3 e at most, in perchlorates, where our DFT code's match a calculation with all the electrons."}, "notes": ["A Bader charge is not an oxidation state: in a salt it's usually smaller, and in an alloy it also counts how the atoms share the space.", "Our own script averages the atoms' charges, and gives any maximum of the density on a bond between two like atoms of a non-metal or metalloid to those atoms.", "Electrons between the atoms, as in an electride, count as an atom's unless the density has a maximum there."], "caution": "The crystal's structure or ground state is in some doubt; see the notes after the results.", "values": {"mean_charges_e": {"Na": 0.86, "Zn": -0.07}, "mean_basin_volumes_Å3": {"Na": 10.3, "Zn": 16.1}}, "structure": {"cell": {"a": 12.066}, "sites": [["Na", "8a", 0.25, 0.25, 0.25], ["Zn", "8b", 0, 0, 0], ["Zn", "96i", 0, 0.1191, 0.1805]], "relaxed_in": "r²SCAN", "starting_structure": "a measured one from the Crystallography Open Database"}, "ground_state": {"method": "r²SCAN", "program": "our DFT code", "energy_above_hull_meV_per_atom": 0, "magnetic_order": "none"}, "notes_on_the_results": {"notes": ["The remaining notes are on the crystal's structure and ground state.", "Its volume ends 5% smaller than in the measured structure from which it began, which is beyond the usual error."]}, "run_times": {"this_property": ["Our DFT code, r²SCAN single point with Bader charges (28 atoms, 6×6×6 k-mesh): 20 s on 16 vCPUs (AMD EPYC)."]}}